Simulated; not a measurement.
{"formula": "LaI3", "space_group": "Cmcm", "property": "phonon spectrum", "method": {"name": "harmonic phonons by finite displacements in r²SCAN+rVV10", "program": "Our DFT code for the forces and phonopy 4.13 for the interpolation, with our own scripts for the force constants and sums", "known_error": "In our tests of r²SCAN on insulators without moments, the highest optical frequency at Γ, without any longitudinal shift, was typically 1.3% from the measured one (91 crystals) and the entropy at 298 K 1.2% (62), with nine in ten within about 6 and 4%, but one soft polar mode was 30% too low."}, "notes": ["The force constants are from frozen waves at 6 distinct wavevectors, on a superlattice that is at least 8 Å across.", "The LO–TO splitting is from Born charges and ε∞ found by perturbation theory in our DFT code with r²SCAN.", "The optical frequencies at Γ are without the shift of the longitudinal modes.", "The sums over the modes are given whether or not the crystal survives to each temperature, and leave out anharmonicity and thermal expansion.", "An instability between the calculated wavevectors could be missed, as could a weak one to a uniform strain.", "The Debye temperature is that of a Debye spectrum with the same mean frequency, and can lie far from the usual one, which rests on the sound waves.", "The dispersion's lines are in the reciprocal axes of the conventional cell, and run from Γ up to the wave that doubles the primitive cell. A point with * is interpolated, which is least sure for the lowest branches, and can make a real mode imaginary. At ζ = 0 the longitudinal modes have their shift for that direction. On a superlattice under 10 Å across, a low mode with * can be off by half or more, as one was in our test of HfVGe.", "Wavevectors q are in the reciprocal axes of the conventional cell. After ≡ comes the shortest equivalent one.", "The values leave out spin–orbit coupling.", "The remaining notes are on the crystal's structure and ground state.", "The gap of a halide in r²SCAN+rVV10 is typically 25 to 35% too narrow, by our tests.", "With spin–orbit coupling a gap in r²SCAN+rVV10 is usually too narrow, so it needn't be nearer the real one than the gap without."], "caution": "Some of these results are doubtful; see the notes after them.", "values": {"has_imaginary_modes": false, "highest_frequency_cm-1": 161, "optical_frequencies_at_gamma_cm-1": [45, 49, 54, 56, 64, 72, 73, 78, 81, 83, 86, 88, 99, 109, 110, 114, 114, 118, 135, 136, 144], "highest_longitudinal_frequency_at_gamma_cm-1": 160, "frequencies_at_zone_boundary_cm-1": {"q = (1, 0, 0) ≡ (0, 1, 0)": [17, 21, 34, 45, 47, 53, 56, 64, 68, 74, 75, 77, 82, 83, 83, 94, 111, 111, 115, 115, 120, 133, 141, 161], "q = (0, 0, 1/2)": [22, 22, 31, 31, 49, 49, 63, 63, 75, 75, 77, 77, 82, 82, 95, 95, 112, 112, 113, 113, 138, 138, 142, 142], "q = (1, 0, 1/2) ≡ (0, 1, 1/2)": [32, 32, 36, 36, 50, 50, 61, 61, 71, 71, 77, 77, 78, 78, 91, 91, 113, 113, 113, 113, 132, 132, 150, 150], "q = (1/2, 1/2, 1/2)": [40, 40, 57, 57, 60, 60, 65, 65, 71, 71, 86, 86, 89, 89, 98, 98, 101, 101, 112, 112, 114, 114, 152, 152], "q = (1/2, 1/2, 0)": [42, 44, 47, 52, 61, 62, 71, 72, 74, 77, 85, 86, 88, 89, 91, 92, 104, 104, 104, 106, 118, 119, 150, 153]}, "dispersion_cm-1": {"(ζ, 0, 0)": {"ζ = 0": [0, 0, 0, 45, 49, 54, 56, 64, 72, 73, 78, 81, 83, 86, 88, 99, 109, 114, 114, 118, 135, 136, 144, 158], "ζ = 1/4*": [28, 36, 48, 51, 56, 58, 61, 65, 72, 74, 79, 80, 83, 86, 92, 99, 102, 107, 116, 120, 127, 129, 134, 159], "ζ = 1/2*": [40, 45, 47, 52, 61, 62, 71, 73, 73, 78, 86, 86, 87, 89, 90, 93, 104, 104, 105, 105, 117, 119, 151, 152], "ζ = 3/4*": [33, 40, 42, 54, 56, 58, 60, 63, 68, 70, 82, 82, 86, 88, 95, 96, 103, 108, 116, 119, 130, 131, 136, 142], "ζ = 1": [17, 21, 34, 45, 47, 53, 56, 64, 68, 74, 75, 77, 82, 83, 83, 94, 111, 111, 115, 115, 120, 133, 141, 161]}, "(0, ζ, 0)": {"ζ = 0": [0, 0, 0, 45, 49, 54, 56, 64, 72, 73, 78, 81, 83, 86, 89, 99, 109, 110, 114, 114, 118, 135, 136, 160], "ζ = 1/4*": [6, 7, 12, 45, 48, 54, 56, 64, 71, 73, 77, 81, 83, 86, 86, 99, 110, 110, 114, 114, 118, 135, 136, 160], "ζ = 1/2*": [12, 14, 22, 45, 48, 55, 55, 64, 70, 74, 76, 82, 82, 83, 84, 97, 110, 111, 115, 115, 119, 134, 138, 160], "ζ = 3/4*": [16, 19, 30, 45, 47, 54, 56, 64, 69, 74, 74, 78, 83, 83, 83, 95, 110, 111, 115, 115, 120, 134, 140, 161], "ζ = 1": [17, 21, 34, 45, 47, 53, 56, 64, 68, 74, 75, 77, 82, 83, 83, 94, 111, 111, 115, 115, 120, 133, 141, 161]}, "(0, 0, ζ)": {"ζ = 0": [0, 0, 0, 45, 49, 54, 57, 64, 73, 78, 78, 81, 83, 86, 88, 99, 109, 110, 114, 118, 135, 136, 144, 147], "ζ = 1/8*": [5, 8, 13, 42, 50, 51, 60, 66, 71, 77, 78, 80, 82, 86, 89, 99, 109, 110, 114, 117, 135, 136, 144, 147], "ζ = 1/4*": [10, 16, 25, 37, 45, 53, 64, 66, 70, 75, 79, 79, 81, 85, 91, 99, 110, 110, 113, 116, 136, 138, 142, 146], "ζ = 3/8*": [16, 23, 28, 38, 39, 57, 59, 66, 73, 74, 77, 79, 80, 84, 93, 97, 111, 112, 113, 115, 137, 140, 141, 144], "ζ = 1/2": [22, 22, 31, 31, 49, 49, 63, 63, 75, 75, 77, 77, 82, 82, 95, 95, 112, 112, 113, 113, 138, 138, 142, 142]}}, "density_of_states": {"bin_width_cm-1": 10, "percent_of_modes": [0, 1, 2, 5, 7, 9, 11, 10, 13, 11, 7, 9, 5, 5, 4, 3, 0]}, "mean_frequency_cm-1": 85, "mean_frequency_by_element_cm-1": {"La": 100, "I": 81}, "debye_temperature_of_the_mean_frequency_K": 164, "widest_gap_cm-1": 0, "zero_point_energy_meV_per_atom": 15.9, "vibrational_free_energy_meV_per_atom": {"50 K": 14, "100 K": 5, "200 K": -29, "298 K": -74, "600 K": -259, "1000 K": -564}, "vibrational_entropy_J_per_K_mol_atoms": {"50 K": 10.5, "100 K": 23.7, "200 K": 39.7, "298 K": 49.4, "600 K": 66.7, "1000 K": 79.4}, "isochoric_heat_capacity_J_per_K_mol_atoms": {"50 K": 15.5, "100 K": 21.7, "200 K": 24.1, "298 K": 24.5, "600 K": 24.8, "1000 K": 24.9}, "isochoric_specific_heat_at_298_K_J_per_g_K": 0.189, "mean_on_site_force_constant_N_per_m": {"La": 95, "I": 55}, "rms_displacement_along_one_axis_at_298_K_Å": {"La": 0.119, "I": 0.129}, "rms_displacement_along_one_axis_at_0_K_Å": {"La": 0.04, "I": 0.044}, "rms_displacement_by_axis_at_298_K_Å": {"La": {"a": 0.097, "b": 0.14, "c": 0.116}, "I": {"a": 0.125, "b": 0.134, "c": 0.126}}}, "measured": ["Measured: heat capacity 23.899 cal/(mol K), or 24.998 J/(K·mol of atoms) (298 K).", "Measured: heat capacity 23.899 cal/(mol K) (298 K).", "Measured: heat capacity 99.17 J/(mol K) (298 K).", "Measured: standard entropy 53.67 J/(K·mol of atoms) (298 K).", "Measured: standard entropy 214.7 J/(mol K) (298 K).", "Measured: standard entropy 214.22 J/(mol K) (298 K)."], "structure": {"cell": {"a": 4.43, "b": 14.004, "c": 10.072}, "sites": [["La", "4c", 0, 0.243, 0.25], ["I", "4c", 0, 0.5789, 0.25], ["I", "8f", 0, 0.144, 0.5645]], "relaxed_in": "r²SCAN+rVV10", "starting_structure": "a calculated one from the Materials Project"}, "ground_state": {"method": "r²SCAN+rVV10", "program": "our DFT code", "energy_above_hull_meV_per_atom": 0, "magnetic_order": "none"}, "repeats": [{"of": "harmonic phonons", "report": ["VASP repeated the harmonic phonons with r²SCAN+rVV10, on our DFT code's structure, at all its wavevectors. The Born charges and ε∞ are our DFT code's.", "Stability of the harmonic phonons in r²SCAN+rVV10: no mode is imaginary at the wavevectors that were calculated, and the interpolation finds none between them, though it can miss a weak instability to a uniform strain.", "At Γ the optical modes are at 45, 49, 54, 56, 64, 72, 73, 78, 81, 83, 86, 89, 99, 109, 109, 114, 114, 118, 135, 136 and 144 cm⁻¹. That is without the field of a longitudinal wave, with which the highest is 160 cm⁻¹. No mode elsewhere is higher.", "On the zone's boundary, where a wave doubles the cell, the lowest mode at each point is 17 cm⁻¹ at q = (1, 0, 0) ≡ (0, 1, 0), 22 cm⁻¹ at q = (0, 0, 1/2), 32 cm⁻¹ at q = (1, 0, 1/2) ≡ (0, 1, 1/2), 40 cm⁻¹ at q = (1/2, 1/2, 1/2) and 42 cm⁻¹ at q = (1/2, 1/2, 0). The softest has 71% of its kinetic energy on I and 29% on La, and moves the atoms mostly along c. Here q is in the reciprocal axes of the conventional cell. After ≡ comes the shortest equivalent wavevector.", "The spectrum has no gap wider than 6 cm⁻¹.", "The mean frequency is 86 cm⁻¹. By element it is 100 for La and 81 for I. At 298 K the root-mean-square displacement along one axis, averaged over all directions, is 0.119 Å for La and 0.128 Å for I. The displacements are rough, since they rest on long waves that slide layers, chains or molecules past one another.", "The zero-point energy is 15.9 meV per atom, and the vibrational free energy, with it, is −74 meV per atom at 298 K, −259 at 600 K and −564 at 1000 K. At 298 K the entropy is 49.4 and the heat capacity at constant volume 24.5 J/(K·mol of atoms), which is 98% of 3R. These leave out anharmonicity and thermal expansion.", "For this check both codes moved the atoms by about 0.025 Å, and not the first run's 0.003, so our test by energy that the electrons kept their state is looser. VASP's energy at rest isn't tested, since the codes' energies can't be compared.", "VASP repeated the forces on our DFT code's structure."], "run_times": {"this_calculation": ["Our DFT code, r²SCAN+rVV10 single point, 33 runs: from 14 s (8 atoms, 96 k-points) to 36 s (16 atoms, 48 k-points) on 16 vCPUs (AMD EPYC), summing to 14 min.", "phonopy, phonon spectrum and thermal properties from given force constants (8 atoms): 3 s on 4 vCPUs (AMD EPYC)."]}}], "notes_on_the_results": {"notes": ["The zone's boundary is listed only where a wave doubles the cell. The softest mode there has 71% of its kinetic energy on I and 29% on La, and moves the atoms mostly along c.", "The spectrum has no gap wider than 6 cm⁻¹.", "The displacements are rough, since they rest on long waves that slide layers, chains or molecules past one another."]}, "run_times": {"this_property": ["Our DFT code, r²SCAN+rVV10 single point (8 atoms, 96 k-points): 19 s on 4 vCPUs (AMD EPYC).", "Our DFT code, r²SCAN+rVV10 single point, 33 runs: from 11 s (8 atoms, 96 k-points) to 35 s (16 atoms, 48 k-points) on 16 vCPUs (AMD EPYC), summing to 14 min.", "Our DFT code, r²SCAN DFPT permittivity and Born charges with their ground state (8 atoms, 48 k-points, further k-points of its own for the field's response): 17 s on 16 vCPUs (AMD EPYC).", "phonopy, phonon spectrum and thermal properties from given force constants (8 atoms): 2 s on 4 vCPUs (AMD EPYC).", "phonopy, phonon density of states from given force constants (8 atoms): 1 s on 4 vCPUs (AMD EPYC).", "phonopy, phonon dispersion from given force constants (8 atoms): 1 s on 4 vCPUs (AMD EPYC).", "Together these used 3.8 vCPU-hours."]}}